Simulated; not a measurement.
{"formula": "AlN", "space_group": "P6_3mc", "property": "the electronic and static permittivities, Born charges and optical vibrations at Γ", "method": {"name": "the dielectric response, starting from the crystal as relaxed in LDA", "program": "our DFT code", "run_in": "LDA", "as_run": ["Our DFT code calculated the response to a field and the vibrations at Γ by perturbation theory in LDA, for the relaxed crystal."], "by_quantity": ["birefringence: LDA, of the electrons alone, at long wavelengths; in size", "refractive index: LDA, of the electrons alone, at long wavelengths"], "in_general": "Perturbation theory gives the electronic permittivity and, except in most magnets, the Born charges. Where it can't take the ground state's functional, another stands in. Harmonic vibrations give the ions' part. Against measurements, r²SCAN's electronic permittivity was typically 5% off (HSE06's 2%), at worst 31% high or 66% low, and the top frequency 3%. Across 120 crystals, r²SCAN's static permittivity was typically 4% off below 20, and 21% above. Our DFT code gives the electrons' response and force constants. A repeat uses VASP. Our own scripts take slopes where runs give only forces or Berry phases, impose symmetry and sum rules, find the modes, and apply Gonze and Lee's formulas."}, "notes": ["Our DFT code calculated the response to a field and the vibrations at Γ by perturbation theory in LDA, for the relaxed crystal."], "structure": {"cell": {"a": 3.089, "c": 4.943}, "sites": [["Al", "2b", "1/3", "2/3", 0], ["N", "2b", "1/3", "2/3", 0.382]], "relaxed_in": "LDA", "starting_structure": "a measured one from the Crystallography Open Database"}, "values": {"electronic_permittivity": 4.47, "static_permittivity": 8.5, "refractive_index": 2.114, "birefringence": 0.052, "lowest_optical_vibration_at_Γ_in_cm⁻¹": 240, "highest_vibration_at_Γ_without_the_longitudinal_shift_in_cm⁻¹": 730, "highest_vibration_at_Γ_with_the_longitudinal_shift_in_cm⁻¹": 916}, "notes_on_the_results": {"notes": ["Electronic permittivity ε∞, with the ions held: 4.40 in the plane of a and b and 4.62 along c, with a mean of 4.47. Well below the gap and above the vibrations, the mean gives a refractive index of 2.114, and the birefringence is 0.052, with the higher index for a field along c.", "Born charges in e, as means over directions: Al +2.58, N −2.58. For a shift and a field along c they are +2.69 and −2.69.", "Static permittivity, with the ions free and the cell held: 8.02 in the plane of a and b and 9.52 along c, with a mean of 8.52. Of the 4.05 that the ions add to the mean, 2.42 comes from the vibration at 678 cm⁻¹ (kinetic energy 66% N and 34% Al) and 1.63 from that at 620 cm⁻¹ (66% N and 34% Al). The polar vibrations' mean frequency, weighted by what each adds and taken over inverse squares, is 653 cm⁻¹.", "Optical vibrations at Γ, without the longitudinal shift, in cm⁻¹: 240 (×2), 553, 620*, 667 (×2), 678* (×2), 730. Those marked * are infrared-active. The lowest one's kinetic energy is 71% Al and 29% N, and the highest one's 100% N. With the field that a long polar wave brings, the highest frequency in any direction is 916 cm⁻¹, and that vibration's kinetic energy is 66% N and 34% Al."]}, "run_times": {"this_calculation": ["Our DFT code, LDA DFPT Γ-point phonons, permittivity and Born charges with their ground state (4 atoms, 320 k-points, 384-point k-mesh for the field's response in a reduced basis): 12 s on 4 vCPUs (Intel Xeon)."]}}